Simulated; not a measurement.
{"formula": "AlN", "space_group": "P6_3mc", "property": "band gap under pressure", "method": {"name": "r²SCAN, from cells of slightly less and more volume with the shape and atoms relaxed, at 0 K", "program": "dft", "known_error": "In our tests of r²SCAN on nine mostly stiff crystals without moments, the gap's dE/d ln V was on average 1.0 eV from the measured one and its dE/dP 7 meV per GPa, though a soft crystal's error per GPa can be many times that."}, "notes": ["The remaining notes are on the crystal's structure and ground state.", "The gap in r²SCAN is typically 20 to 30% too narrow, by our tests."], "caution": "The crystal's structure or ground state is in some doubt; see the notes after the results.", "values": {"gap_slope_with_pressure_meV_per_GPa": 42.3, "gap_slope_with_log_volume_eV": -8.89, "least_direct_gap_slope_with_log_volume_eV": -8.89, "hydrostatic_bulk_modulus_GPa": 210}, "measured": ["The measured bulk modulus is 211 GPa (quoted by Toher et al., arXiv:1611.05714, 2016).", "Crystals usually soften as they warm, so a modulus that is measured at room temperature tends to lie below the true one at 0 K.", "Measured: bulk modulus 208 GPa (wurtzite).", "Measured: bulk modulus 201 GPa.", "Measured: bulk modulus 211 GPa.", "Measured: pressure slope of the gap 49 meV/GPa (wurtzite)."], "structure": {"cell": {"a": 3.107, "c": 4.978}, "sites": [["Al", "2b", "1/3", "2/3", 0], ["N", "2b", "1/3", "2/3", 0.3816]], "relaxed_in": "r²SCAN", "starting_structure": "a measured one from the Crystallography Open Database"}, "ground_state": {"method": "r²SCAN", "program": "dft", "energy_above_hull_meV_per_atom": 0, "band_gap_eV": 4.88, "magnetic_order": "none"}, "notes_on_the_results": {"notes": ["With 2% less and more volume (steps of 0.02 in ln V), and the shape and atoms relaxed, the pressure changes by +4.36 and −4.05 GPa, which is a bulk modulus of 210 GPa. Each 1% of volume changes a by 0.32% and c by 0.36%.", "The r²SCAN gap changes by +178 meV when squeezed and by −177 meV when stretched, so dE/d ln V is −8.89 eV and dE/dP is 42.3 meV per GPa.", "The gap stays direct, so the least direct gap has nearly the same slope.", "The remaining notes are on the crystal's structure and ground state.", "Only estimates put some other structures of this formula higher, so one may still be lower. They rest partly on a stored DFT result in the DFT code's r²SCAN, and partly on structures that a learned potential relaxed, and DFT didn't."]}, "run_times": {"this_property": ["r²SCAN relaxation in a fixed cell, 5 runs (4 atoms, 1,152 k-points): from 13 s (1 step) to 24 s (3 steps) on 4 vCPUs (Intel Xeon), summing to 97 s.", "r²SCAN single point with band energies, 3 runs (4 atoms, 320 k-points): from 6 s (bands at 60 k-points) to 7 s (bands at 64 k-points) on 4 vCPUs (Intel Xeon), summing to 20 s.", "Together these used 7.8 vCPU-minutes."]}}